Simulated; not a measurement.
{"formula": "NiPO4", "space_group": "Pnma", "property": "Bader charges", "method": {"name": "r²SCAN+U (U = 2.4 eV on Ni), with Bader's analysis of the density", "program": "our DFT code", "known_error": "In our tests on over 100 crystals, our DFT code's and VASP's mean charges of an element differed by 0.01 e in the median, and by about 0.3 e at most, in perchlorates, where our DFT code's match a calculation with all the electrons."}, "notes": ["A Bader charge is not an oxidation state: in a salt it's usually smaller, and in an alloy it also counts how the atoms share the space.", "Our own script averages the atoms' charges, and gives any maximum of the density on a bond between two like atoms of a non-metal or metalloid to those atoms.", "Electrons between the atoms, as in an electride, count as an atom's unless the density has a maximum there.", "The remaining notes are on the crystal's structure and ground state.", "r²SCAN+U can choose the wrong magnetic order, or give one to a crystal that really has none."], "caution": "The crystal's structure or ground state is in some doubt; see the notes after the results.", "structure": {"cell": {"a": 9.573, "b": 5.632, "c": 4.675}, "sites": [["Ni", "4c", 0.2274, 0.25, 0.0652], ["P", "4c", 0.4102, 0.25, 0.6137], ["O", "4c", 0.0664, 0.25, 0.8273], ["O", "4c", 0.3902, 0.25, 0.2915], ["O", "8d", 0.1639, 0.5389, 0.2701]], "relaxed_in": "r²SCAN+U (U = 2.4 eV on Ni)", "starting_structure": "a calculated one from the Alexandria database"}, "values": {"mean_charges_e": {"Ni": 1.55, "P": 3.86, "O": -1.35}, "mean_basin_volumes_Å3": {"Ni": 8.0, "P": 2.8, "O": 13.1}}, "ground_state": {"method": "r²SCAN+U", "program": "our DFT code", "energy_above_hull_meV_per_atom": 149, "magnetic_order": "ferromagnetic"}, "notes_on_the_results": {"notes": ["The remaining notes are on the crystal's structure and ground state.", "Another structure of this formula, one from the Materials Project in space group P2_1/m, lies 25 meV per atom below the crystal.", "The crystal comes out as a metal with its U, which suits insulators: a U favours moments, and an order of charges or orbitals that would open a gap can be missed."]}, "run_times": {"this_property": ["Our DFT code, r²SCAN+U single point with Bader charges (24 atoms, 378 k-points, spin-polarised): 76 s on 16 vCPUs (AMD EPYC)."]}}